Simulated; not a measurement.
{"formula": "Ga2O3", "space_group": "C2/m", "property": "point defect", "of": {"defect": "Sb on Ga's site", "site": ["Ga", "4i", 0.3413, 0, 0.1855]}, "method": {"name": "r²SCAN supercell at one k-point, searched from several starting structures in PBEsol, corrected for its size, and set against HSE06's band edges, with the energies of the states that are stable or nearly so from a larger supercell of 160 atoms", "program": "VASP 6.6.1, with our DFT code for the band edges and the permittivity, and pydefect 0.10.1 for the correction", "known_error": "This sort of defect wasn't checked systematically, but donors' levels deeper than 0.1 eV were 0.4 eV from measured ones on average, and anion vacancies' 0.6 eV; formation energies were 0.5 eV off for Schottky and Frenkel pairs, nearly all in halides, and a like calculation of neutral oxygen vacancies was 0.8 eV off; those tests had no larger supercell."}, "notes": ["Only the nearest neighbours are listed, so longer bonds may be left out. An element's sites are numbered in the order in which the structure lists them. HSE06 often makes so wide a gap too narrow, by a few tenths of an eV or, in the widest, by over 2 eV, so levels may lie further from one edge or both than is given, and one just inside the true gap may be missed. The edges' error also passes into the formation energies of charged states, and of those with a shallow or localised carrier.", "The remaining notes are on the crystal's structure and ground state.", "The gap in r²SCAN is typically 20 to 30% too narrow, by our tests."], "caution": "Some of these results are doubtful; see the notes after them.", "structure": {"cell": {"a": 12.255, "b": 3.039, "c": 5.808, "beta": 103.81}, "sites": [["Ga", "4i", 0.0905, 0, 0.2948], ["Ga", "4i", 0.3413, 0, 0.1855], ["O", "4i", 0.1642, 0, 0.6092], ["O", "4i", 0.1733, 0, 0.0635], ["O", "4i", 0.4963, 0, 0.7562]], "relaxed_in": "r²SCAN", "starting_structure": "a measured one from the Crystallography Open Database"}, "values": {"host_band_gap_eV": 4.18, "stable_charges": null, "transition_levels": [{"charges": "+2/+1", "above_valence_band_eV": null, "below_conduction_band_eV": null}, {"charges": "+1/0", "above_valence_band_eV": null, "below_conduction_band_eV": null}], "formation_energy_with_fermi_level_at_valence_band_top_eV": {"+2": -4.81, "+1": null, "0": 2.18}, "formation_energy_with_fermi_level_in_mid_gap_eV": -0.63, "growth_for_these_energies": {"favours_the_defect": "most", "chemical_potentials_from_elements_at_0_K_eV": {"Sb": 0.0, "Ga": -1.69}, "in_equilibrium_with": ["solid Ga₄Sb₂O₉ (structure by analogy)"]}, "unpaired_electrons": {"+2": 0, "+1": 1, "0": 0}}, "ground_state": {"method": "r²SCAN", "program": "our DFT code", "energy_above_hull_meV_per_atom": 0, "magnetic_order": "none"}, "notes_on_the_results": {"notes": ["Charges from +2 to 0 were calculated, in a supercell of 80 atoms whose images lie 9.5 Å apart. There, at one mean-value k-point, away from Γ, VASP relaxed 30 defect structures with PBEsol, and then, with r²SCAN, the best at each charge that the defect held. A relaxation stops, often at its first step in the second functional, once it is predicted to gain under 4 meV more in the first or 8 meV in the second, and that gain is counted. One that runs out of steps may have up to 50 meV left. The size correction (after Kumagai and Oba) uses a static permittivity of 10.0 to 12.4 by axis. Each of two sites of Ga had its own search through the charges. The numbers here are for the site Ga2, on which the defect costs least in PBEsol at a charge of +2.", "Aligned by the mean electrostatic potential, HSE06's valence-band top lies 0.85 eV below r²SCAN's, and its conduction-band bottom 0.33 eV above r²SCAN's, whose gap is 3.00 eV with the supercell's settings. Unless it is said below, a deep level stays put while those edges move, so its depth changes by that edge's shift.", "With r²SCAN, VASP also relaxed the states that are stable or nearly so in a larger supercell, of 160 atoms whose images lie 12.2 Å apart, and corrected them likewise. That changed their energies by 0.00 eV at +2, +0.01 eV at +1 with the electron trapped and −0.02 eV at 0. The results include those changes, while the structures, the relaxation that follows a capture and any other state's energy are the first cell's. Counting from the valence-band top, the first cell alone gave (+2/+1) at 3.14 eV; (+1/0) unsettled at 3.86 eV. Not all of that is settled.", "The charges' crossing (+2/0) lies 3.49 eV above the valence-band top.", "At a charge of +2, it has 6 O at 1.96 to 2.02 Å, where Ga had 6 O at 1.94 to 2.08 Å. At a charge of 0, it has 6 O at 2.17 to 2.28 Å, where Ga had 6 O at 1.94 to 2.08 Å. At a charge of +1 the defect has the localised electron. 30% of its orbital is on one Sb, with 53% in all on six O nearby. The Sb's 6 bonds to O, of 1.96 to 2.02 Å, lengthen by between 0.10 and 0.14 Å.", "The following capture's numbers are only for information, and aren't settled, since the energy of one of its two charges isn't. At a charge of +1 the defect can capture a hole from the valence-band top, which frees 3.15 eV. The atoms then move, by 1.6 amu^½ Å in mass-weighted distance, and give 1.26 eV to phonons, so the emission peaks at 1.89 eV. Of that relaxation, 0.35 eV is the correction for the cell's size, mostly for the ions' polarisation beyond it. The motion and its forces are only those within the cell. By the forces that set off that motion, the phonons' mean energy is 71 meV, and so the Huang–Rhys factor is 18. That makes the band 0.70 eV wide at half its height in the cold, and 0.75 eV at 300 K. The two states' parabolas cross 0.71 eV up, which is the classical barrier to capture without light. Any error in HSE06's gap passes into these energies.", "No run was made at a negative charge, since the search stops where PBEsol shows no level of the defect's own for more electrons, so such a state isn't ruled out.", "The levels on the other site are only for information, and are from r²SCAN's energies in the first supercell, counted from HSE06's valence-band top. On Ga1 it costs 1.38 eV more in mid-gap, and has (+2/+1) at 2.78 eV; (+1/0) at 3.12 eV.", "At a charge of +1 the electron is loosely trapped. In our tests such ones came out up to 1.1 eV deeper than in HSE06, so that charge's energy and levels aren't settled.", "These numbers aren't settled, and are only for information. The charges that came out stable are +2, +1 and 0. With the Fermi level at the valence-band top, the formation energy came out at −1.66 eV at a charge of +1. A localised carrier's energy is from an orbital of the distorted cell without it, and moves with its band edge from r²SCAN to HSE06. Counted from the valence-band top, the runs put the level (+2/+1) at 3.15 eV and the level (+1/0) at 3.83 eV.", "O₂ is taken as no richer than at 1000 K and 1 bar, and all else is at 0 K. With the Fermi level less than 2.40 eV above the valence-band top its energy is below zero, so it would form until it had pushed the Fermi level back.", "No functional gave this defect settled charges or levels, so there are none to compare. The defect wasn't calculated in DD-RSH-CAM.", "Across a series of dopants on Ga's site in this crystal, r²SCAN and HSE06 agree on the trend of the levels that both give as values. Among 8 dopants, 25 pairs of those levels have the same charges and lie at least 5% of the gap apart in some functional, and both put 25 of these pairs in the same order. That leaves out any level that one of them doesn't settle, on which they may agree less. On whether a dopant can turn positive, negative, both or neither anywhere in the gap, they agree for 9 of the 10 whose stable charges both give. DD-RSH-CAM has too few of those levels to be compared."]}, "run_times": {"this_property": ["Our DFT code, r²SCAN single point (10 atoms, 96 k-points): 14 s on 4 vCPUs (Intel Xeon).", "Our DFT code, HSE06 single point with band energies (10 atoms, 72 k-points, bands at 5 k-points): 32 s on 16 vCPUs (Intel Xeon).", "Our DFT code, r²SCAN single point with band energies (10 atoms, 200 k-points, bands at 4 k-points): 5 s on 4 vCPUs (Intel Xeon).", "Our DFT code, r²SCAN DFPT Γ-point phonons, permittivity and Born charges with their ground state (10 atoms, 96 k-points, further k-points of its own for the field's response): 20 s on 16 vCPUs (Intel Xeon).", "pydefect, finite-size charge corrections, 24 runs: 1 to 3 s each on 4 vCPUs (AMD EPYC), summing to 59 s.", "Its runs, timed or not, include those on the perfect crystal, and any on an element, but not those behind its hull of competing phases."]}}